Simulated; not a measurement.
{"formula": "YVO4", "space_group": "I4_1/amd", "property": "point defect", "of": {"defect": "Si on V's site"}, "method": {"name": "HSE06 supercell at one k-point, with the atoms relaxed from where r²SCAN left them after a search in PBEsol, and corrected for its size, with r²SCAN's changes of energy in a larger supercell of 96 atoms", "program": "VASP 6.6.1, with our DFT code for the band gap and the permittivities, and pydefect 0.10.1 for the correction", "known_error": "Only two deep acceptors' levels were checked, which were 0.06 and 0.13 eV deeper than measured; it binds localised holes less deeply than our study in r²SCAN, by up to 2 eV in the widest gaps; those tests had no larger supercell and no relaxation in the hybrid."}, "notes": ["Charges from +1 to −1 were calculated, in a supercell of 48 atoms whose images lie 9.5 Å apart. There, at one mean-value k-point, away from Γ, VASP relaxed nine defect structures with PBEsol, and then, with r²SCAN, the best at each charge that the defect held. A relaxation stops, often at its first step in the second functional, once it is predicted to gain under 4 meV more in the first or 8 meV in the second, and that gain is counted. One that runs out of steps may have up to 50 meV left. The size correction (after Kumagai and Oba) uses a static permittivity of 9.3 to 14.9 by axis.", "Only the nearest neighbours are listed, so longer bonds may be left out.", "In such a compound of V, HSE06's gap may be too wide as well as too narrow, and the levels' depths err with it.", "The remaining notes are on the crystal's structure and ground state.", "In our tests on thirteen oxides of pentavalent V, the gap in r²SCAN was from 13% narrower than the measured one to 30% wider, and more often wider."], "caution": "The crystal's structure or ground state is in some doubt; see the notes after the results.", "values": {"host_band_gap_eV": 4.57, "stable_charges": [0, -1], "further_charges_may_be_stable": true, "transition_levels": [{"charges": "0/-1", "above_valence_band_eV": 0.99, "below_conduction_band_eV": 3.58}], "capture_of_a_carrier": {"charge_before": 0, "captures": "electron", "zero_phonon_line_eV": 3.58, "relaxation_energy_eV": 1.32, "mean_phonon_energy_meV": 63, "huang_rhys_factor": 20.9, "classical_barrier_to_nonradiative_capture_eV": 0.98, "emission_peak_if_radiative_eV": 2.27, "emission_width_at_300_K_eV": 0.74}}, "structure": {"origin_choice": 2, "cell": {"a": 7.129, "c": 6.284}, "sites": [["Y", "4a", 0, 0.75, 0.125], ["V", "4b", 0, 0.25, 0.375], ["O", "16h", 0, 0.066, 0.2014]], "relaxed_in": "r²SCAN", "starting_structure": "a measured one from the Crystallography Open Database"}, "ground_state": {"method": "r²SCAN", "program": "our DFT code", "energy_above_hull_meV_per_atom": 0, "magnetic_order": "none"}, "notes_on_the_results": {"notes": ["VASP then relaxed the perfect cell and four of the defect's structures in HSE06, on the same lattice. The perfect cell's atoms moved by up to 0.01 Å, which gained 0.09 eV, and the defect's structures were given the same moves beforehand. The valence-band top is the perfect cell's highest level, moved by r²SCAN's step from its k-point to the true top. The gap of 4.57 eV is HSE06's by our DFT code on r²SCAN's structure, plus the 0.08 eV by which relaxing widened it at the cell's k-point.", "With r²SCAN, VASP also relaxed the states that are stable or nearly so in a larger supercell, of 96 atoms whose images lie 11.9 Å apart, and corrected them likewise. That changed their energies by +0.04 eV at 0 and +0.09 eV at −1. HSE06 wasn't run in that cell, and its energies at those charges are given the same changes.", "As the Fermi level rises through the gap, the defect's charge goes from 0 to −1. (0/−1) lies 0.99 eV above the valence-band top and 3.58 eV below the conduction-band bottom. No positive state was found to be stable in the gap (but no starting structure put a second hole into the first one's distortion).", "Counting from the valence-band top, the study from r²SCAN's energies, in HSE06's gap of 4.49 eV on r²SCAN's structure, has (0/−1) at 1.55 eV. That study's energy at a charge of 0 isn't plain r²SCAN's, whose self-interaction tends to spread a carrier. The trapped hole's energy is taken from its orbital, as calculated in the same structure without that carrier.", "At a charge of −1, it has 4 O at 1.64 Å, where V had 4 O at 1.70 Å. At a charge of 0, with one unpaired electron and 67% of the atoms' spin on one O, it has 4 O at 1.61 to 1.70 Å, where V had 4 O at 1.70 Å.", "The defect's own relaxation in HSE06 gained 0.04 eV at +1, 0.02 eV at 0 and 0.00 eV at −1. With self-interaction taken out, the study in r²SCAN traps a hole 1.55 eV from the valence-band top, at a charge of 0. Methods can differ by half an eV or more on such a carrier, even on one structure.", "At a charge of 0 the defect can capture an electron from the conduction-band bottom, which frees 3.58 eV. The atoms then move, by 2.3 amu^½ Å in mass-weighted distance, and give 1.32 eV to phonons, so the emission peaks at 2.27 eV. Of that relaxation, 0.52 eV is the correction for the cell's size, mostly for the ions' polarisation beyond it. The motion and its forces are only those within the cell. By the forces that set off that motion, the phonons' mean energy is 63 meV, and so the Huang–Rhys factor is 21. That makes the band 0.68 eV wide at half its height in the cold, and 0.74 eV at 300 K. The two states' parabolas cross 0.98 eV up, which is the classical barrier to capture without light. Any error in HSE06's gap passes into these energies. Stiff modes rule the phonons' mean energy, so the Huang–Rhys factor is a lower bound. In our one test, HSE06 put the emission of C in GaN 0.6 eV too low.", "The remaining notes are on the crystal's structure and ground state.", "Only estimates put some other structures of this formula higher, so one may still be lower. They rest on stored DFT results in our DFT code's r²SCAN and our DFT code's r²SCAN+rVV10, shifted by a fit to the scale of our DFT code's r²SCAN. Only the shift depends on structures that a learned potential relaxed."]}, "run_times": {"this_property": ["Our DFT code, r²SCAN single point (12 atoms, 4×4×4 k-mesh): 3 s on 4 vCPUs (Intel Xeon 6975P-C).", "Our DFT code, HSE06 single point with band energies (12 atoms, 32 k-points, bands at 1 k-point): 10 s on 16 vCPUs (AMD EPYC 9R45).", "Our DFT code, r²SCAN single point with band energies (12 atoms, 5×5×5 k-mesh, bands at 4 k-points): 7 s on 4 vCPUs (Intel Xeon 6975P-C).", "Our DFT code, r²SCAN DFPT Γ-point phonons, permittivity and Born charges with their ground state (12 atoms, 4×4×4 k-mesh, further k-points of its own for the field's response): 44 s on 4 vCPUs (Intel Xeon).", "pydefect, finite-size charge corrections, 22 runs: 2 to 3 s each on 4 vCPUs, summing to 54 s.", "Its runs, timed or not, include those on the perfect crystal, and the semilocal search for the defect's structures."]}}